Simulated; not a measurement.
{"property": "formation energy and charge levels of a defect in a 2D semiconductor or insulator", "host": "monolayer MoTe₂ (2H)", "formula": "MoTe2", "defect": "an adatom of Cs", "symbol": "Cs_ad", "series": ["Adatoms on monolayer MoTe₂, with what is put in changing", "Monolayers with Cs as an adatom, with the host changing"], "method": "Plane-wave PAW DFT in our DFT code, on a free-standing monolayer that repeats only in its plane, with no symmetry and no vibrations. r²SCAN+rVV10 made 93 rough relaxations in a cell of 36 sites at one k-point, from different sites, remade bonds, random moves and net spins, and from the lowest neutral shapes among 120 relaxations in the learned potential PET-MAD and in another. r²SCAN+rVV10 relaxed the lowest few at each charge in the main cell of 108 sites at Γ, and HSE06, which has no dispersion here, relaxed the lowest few of those, and each charge's shape at the next. r²SCAN+rVV10 also tried HSE06's lowest. rev-vdW-DF2 relaxed only r²SCAN+rVV10's lowest, or failing that HSE06's. Each of these three functionals has its own lattice, which is held. Forces were brought under 0.025 eV/Å. The charges from −2 to +2 were tried. The screened hybrid is a single point on HSE06's structure. It is r²SCAN with a share of exact exchange that follows the sheet's calculated screening, from 5% at short range to 100% at long range. Spin–orbit coupling is only in the values that name it, which are single points with any moment along the normal. Each listed charge's lowest state in the main cell was tested by our DFT code's search for lower electronic states. A charged cell is corrected to a lone defect by our own form of the dielectric-slab correction (after Komsa and others, Phys. Rev. X 4, 031044), with r²SCAN+rVV10's static polarisabilities and the far atoms' potentials.", "lab_check_and_known_error": "This kind missed its lab check for levels, sites and ionisation energies, and passed it for the type of doping. The levels were measured by tunnelling in Mo and W dichalcogenides on substrates, while these sheets are free, and are themselves uncertain by 0.1 to 0.35 eV. With spin–orbit shifts added, HSE06's one-electron levels missed 21 measured depths by 0.30 eV on average (14% of the gap, against a mark of 10%), mostly by being shallower, and ordered 87% of clearly different pairs rightly. Its charge transition levels missed 12 by 0.29 eV (15%), the screened hybrid's by 0.27 (14%), and both ordered only 55% rightly. HSE06 had the measured type of doping in 24 of 26 cases, and the site, shape or spin in 10 of 14, some of them measured on thicker crystals, and two hosts' ionisation energies missed by 3% on average. Before doubtful measurements were set aside those were 25 of 29, 10 of 15 and, for three hosts, 6%. No formation energy was checked against a measurement. In r²SCAN+rVV10, and mostly in Mo and W dichalcogenides, a cell about twice as large moved formation energies and levels by 0.02 eV on average (under 1% of the mean energy or gap), though a shallow carrier's can move by 0.2. In that functional VASP repeated 49 formation energies to 0.02 eV on average (0.7% of their mean size), and 99 levels to under 0.01 eV (0.3% of the gap). In 59 cases from across this kind, a search with three times the starts found an HSE06 state that was over 0.1 eV lower (4% of a typical gap) at 10 of 195 charges, by up to 0.85 eV, though at none in a Mo or W dichalcogenide.", "definitions": "A defect counts as named while its guests stay near their sites and no other atom leaves its own by most of a bond. Other defects of the same atoms, such as swaps, weren't searched in full. Charge transition levels are thermodynamic, between the lowest shapes and spins found at each charge, and include the weakly screened energy of charging a sheet in vacuum. Of the band gaps, only the screened hybrid's and G₀W₀'s have that energy too, so a level just beyond another method's edge (a negative depth) can be inside a free sheet's gap. The screened hybrid's depths can be a few tenths of an eV too large, as its gap is mostly wider than G₀W₀'s and lacks spin–orbit coupling. A substrate or a dielectric would narrow the gap, and make donors and acceptors shallower. A carrier spreads over the cell if its mean weight on the outer half of the atoms is over 60% of that on all. A charge that is only such a carrier isn't counted, and a method that doesn't hold a charge has no value for its levels. A defect that is positive at mid-gap acts as a donor, and one that is negative as an acceptor, while a neutral one may still be a deep trap. There two charges are given where a level lies within 0.1 eV, and a neutral defect's spread carrier counts as given up. The screening length is 2π times the in-plane polarisability. One-electron levels are Kohn–Sham eigenvalues above that method's valence band, aligned by the far atoms with no charge correction. They're among the ten bands on either side of the last filled one, less those that spread over the cell. Without spin or spin–orbit coupling each holds two electrons. HSE06's solid reservoirs have r²SCAN+rVV10's cells, which are scaled to its own minimum unless they hold layers, chains or molecules. In a limit that is rich in one of the host's elements, the monolayer sets the other's, and no further compound is considered. A method in which the monolayer is unstable against its elements has no such limits. Heights count from the bent sheet, and nearest atoms are in Å from the defect's middle, with z along the normal. Moments are Hirshfeld's. A small v is a vacancy.", "notes": ["Cs_ad(0) has opposed moments in HSE06, which favours them, so it may be a broken-symmetry stand-in for the true spin state. Its largest moment is 0.8 μB there, and 0.2 in r²SCAN+rVV10.", "Cs_ad(-1) is counted, in r²SCAN+rVV10 and the runs that start from it, with a net spin of 2 μB.", "Cs_ad(-1) has another spin within 0.05 eV in HSE06, so its spin is undecided.", "Cs_ad(-1) has opposed moments in HSE06, which favours them, so it may be a broken-symmetry stand-in for the true spin state. Its largest moment is 1.1 μB there, and 0.6 in r²SCAN+rVV10.", "At the charge +2, r²SCAN+rVV10 didn't hold a further hole at the defect.", "In r²SCAN+rVV10 the level to the charge -2 lies well inside the conduction band, and isn't listed.", "In the screened hybrid the charge -1 isn't listed as stable, since it's the lowest only at Fermi levels where the perfect sheet itself traps carriers, or within 0.05 eV of those."], "host_values": {"lattice_constants_Å": {"HSE06": [3.512], "r²SCAN+rVV10": [3.54], "rev-vdW-DF2": [3.538]}, "bonds_in_HSE06_Å": {"Mo–Te": [2.7]}, "band_gap_eV": {"HSE06": 1.57, "screened hybrid": 1.9, "r²SCAN+rVV10": 1.17, "rev-vdW-DF2": 1.11, "r²SCAN+rVV10 with spin–orbit coupling": 1.04, "G₀W₀ from r²SCAN, on HSE06's structure": 1.67}, "valence_band_from_the_vacuum_eV": {"HSE06": -5.22, "screened hybrid": -5.4, "r²SCAN+rVV10": -5.08, "rev-vdW-DF2": -5.08, "r²SCAN+rVV10 with spin–orbit coupling": -4.95}, "static_screening_length_in_r²SCAN+rVV10_Å": 67.6, "carriers_trapped_by_the_perfect_sheet": {"about": "In the same cells and methods, the sheet with no defect was searched for a pair of holes or of electrons that traps itself, from joined atoms and broken bonds, and in HSE06 for a single carrier, from a few distortions. A positive depth means that they are lower trapped than in the band, and a negative one that the state is metastable. No barrier to trapping was calculated, and none of this was checked against a measurement.", "states": [{"carriers": "an electron", "structure_in_HSE06": "No bond is made or broken. The largest moment is 0.78 μB, on Mo.", "transition": "(0/-1)", "below_the_conduction_band_eV": {"HSE06": -0.06, "screened hybrid": 0.02}}, {"carriers": "two electrons", "structure_in_HSE06": "No bond is made or broken. The largest moment is 0.80 μB, on Mo.", "transition": "(0/-2)", "below_the_conduction_band_eV": {"HSE06": -0.33, "screened hybrid": -0.24}}]}, "formation_energy_eV_per_formula_unit": {"HSE06": -1.0, "r²SCAN+rVV10": -0.66, "rev-vdW-DF2": -0.53}}, "formation_energy_when_neutral_eV": {"caution": "Some of these results are doubtful; see the notes after them.", "from bcc Cs": {"HSE06": -0.93, "r²SCAN+rVV10": -1.11, "rev-vdW-DF2": -0.85}, "notes_on_the_results": {"caution": ["The defect overlaps its images, so this value depends on the cell's size. In r²SCAN+rVV10 it moves by +0.13 eV from Γ to the zone's boundary. In r²SCAN+rVV10 and rev-vdW-DF2 a carrier spreads over the cell, unlike in HSE06."]}}, "energy_released_as_the_free_neutral_atom_joins_the_sheet_eV": {"HSE06": 1.6, "r²SCAN+rVV10": 1.88, "rev-vdW-DF2": 1.56}, "charge_with_the_Fermi_level_at_mid_gap": {"HSE06": "+1", "screened hybrid": "+1", "r²SCAN+rVV10": "+1", "rev-vdW-DF2": "+1"}, "charges_stable_within_the_gap": {"HSE06": [1, 0], "screened hybrid": [1, 0]}, "charge_transition_levels": [{"transition": "(+1/0)", "caution": "Some of these results are doubtful; see the notes after them.", "from_the_vacuum_eV": {"HSE06": -4.2, "screened hybrid": -4.12, "r²SCAN+rVV10": -4.2, "rev-vdW-DF2": -4.24, "r²SCAN+rVV10 with spin–orbit coupling": -4.19}, "above_the_valence_band_eV": {"HSE06": 1.01, "screened hybrid": 1.28, "r²SCAN+rVV10": 0.88, "rev-vdW-DF2": 0.84, "r²SCAN+rVV10 with spin–orbit coupling": 0.76}, "below_the_conduction_band_eV": {"HSE06": 0.56, "screened hybrid": 0.62, "r²SCAN+rVV10": 0.29, "rev-vdW-DF2": 0.27, "r²SCAN+rVV10 with spin–orbit coupling": 0.28}, "notes_on_the_results": {"caution": ["The defect overlaps its images, so this value depends on the cell's size. In r²SCAN+rVV10 it moves by +0.13 eV from Γ to the zone's boundary. In r²SCAN+rVV10, rev-vdW-DF2 and r²SCAN+rVV10 with spin–orbit coupling a carrier spreads over the cell, unlike in HSE06."]}}, {"transition": "(0/-1)", "caution": "Some of these results are doubtful; see the notes after them.", "from_the_vacuum_eV": {"HSE06": -3.61, "screened hybrid": -3.54, "r²SCAN+rVV10": -3.62, "r²SCAN+rVV10 with spin–orbit coupling": -3.61}, "above_the_valence_band_eV": {"HSE06": 1.61, "screened hybrid": 1.86, "r²SCAN+rVV10": 1.45, "r²SCAN+rVV10 with spin–orbit coupling": 1.34}, "below_the_conduction_band_eV": {"HSE06": -0.04, "screened hybrid": 0.04, "r²SCAN+rVV10": -0.28, "r²SCAN+rVV10 with spin–orbit coupling": -0.3}, "notes_on_the_results": {"caution": ["In HSE06 and the screened hybrid the perfect sheet's own level for trapped electrons is deeper than this one or within 0.2 eV of it, so in this step the defect holds them little better, if at all. In r²SCAN+rVV10 and r²SCAN+rVV10 with spin–orbit coupling a carrier spreads over the cell, unlike in HSE06. At the charge -1, r²SCAN+rVV10 has another shape or spin than HSE06, and rev-vdW-DF2 starts from that."]}}], "agreement_of_the_methods": "HSE06, r²SCAN+rVV10 and rev-vdW-DF2 agree on the sign of the formation energy from the elements, and span 0.26 eV, or 23% of the largest. HSE06, screened hybrid, r²SCAN+rVV10 and rev-vdW-DF2 agree on its charge at mid-gap. From the vacuum, the 4 functionals' (+1/0) levels span 0.12 eV, or 8% of HSE06's gap. From the vacuum, the 3 functionals' (0/-1) levels span 0.08 eV, or 5% of HSE06's gap.", "states": [{"charge": 1, "method": "HSE06", "net_spin_μB": 0, "structure": "One Cs lies 3.33 Å beyond the sheet's outer plane of atoms, in line with a site of Mo along the normal, with 3 Te at 3.92 Å.", "Bader_charges_e": ["Cs +0.91"], "one_electron_levels_in_the_gap_eV": {"HSE06": [], "r²SCAN+rVV10 with spin–orbit coupling": []}, "charge_correction_eV": 1.03, "nearest_atoms": ["Cs 0.00 0.00 5.13", "Te 1.76 -1.02 1.79", "Te -0.01 2.04 1.79", "Te -1.77 -1.02 1.79", "Mo -0.01 0.00 0.02"]}, {"charge": 0, "method": "HSE06", "net_spin_μB": 1, "structure": "One Cs lies 3.11 Å beyond the sheet's outer plane of atoms, in line with a site of Mo along the normal, with 3 Te at 3.73, 3.76 and 3.81 Å.", "largest_moments_μB": ["Mo 0.81", "Mo 0.78", "Mo -0.51", "Mo -0.10", "Mo -0.10", "Mo 0.07", "Mo -0.06"], "Bader_charges_e": ["Cs +0.87"], "one_electron_levels_in_the_gap_eV": {"HSE06": ["0.62: up, filled, 70% on Mo, 29% on Te", "0.13: down, filled, 71% on Mo, 29% on Te"], "r²SCAN+rVV10 with spin–orbit coupling": []}, "nearest_atoms": ["Cs 0.00 0.00 4.91", "Te -1.67 -0.92 1.70", "Te 1.83 -0.90 1.74", "Te 0.07 2.25 1.84", "Mo 0.10 0.30 0.01"]}, {"charge": -1, "method": "HSE06", "net_spin_μB": 0, "structure": "One Cs lies 2.97 Å beyond the sheet's outer plane of atoms, in line with a site of Mo along the normal, with 3 Te at 3.62 and 3.70 (×2) Å and 1 Mo at 4.77 Å.", "largest_moments_μB": ["Mo -1.07", "Mo 0.86", "Mo -0.80", "Mo 0.61", "Mo 0.57", "Mo 0.14", "Mo -0.11"], "Bader_charges_e": ["Cs +0.84"], "one_electron_levels_in_the_gap_eV": {"HSE06": ["0.17: up, filled, 70% on Mo, 30% on Te", "0.76: up, filled, 70% on Mo, 29% on Te", "0.19: down, filled, 70% on Mo, 30% on Te", "0.61: down, filled, 70% on Mo, 30% on Te"], "r²SCAN+rVV10 with spin–orbit coupling": ["0.46: filled", "0.70: filled", "0.75: filled"]}, "charge_correction_eV": 0.36, "nearest_atoms": ["Cs 0.00 0.00 4.76", "Te -1.61 -0.91 1.66", "Te 1.91 -0.90 1.74", "Te 0.16 2.27 1.84", "Mo 0.22 0.33 0.01"], "next_states_found": [{"higher_by_eV": {"HSE06": 0.01}, "net_spin_μB": 2, "structure": "One Cs lies 2.98 Å beyond the sheet's outer plane of atoms, in line with a site of Mo along the normal, with 3 Te at 3.64 (×2) and 3.72 Å."}, {"higher_by_eV": {"HSE06": 0.31}, "net_spin_μB": 0, "structure": "One Cs lies 2.95 Å beyond the sheet's outer plane of atoms, in a hollow, with 3 Te at 3.61, 3.68 and 3.72 Å and 1 Mo at 4.74 Å."}]}], "lowest_neutral_shapes_of_the_search": [{"method": "r²SCAN+rVV10, roughly, in the small cell", "above_the_lowest_eV": 0.0, "net_spin_μB": 1, "structure": "One Cs lies 3.01 Å beyond the sheet's outer plane of atoms, in line with a site of Mo along the normal, with 3 Te at 3.67 (×2) and 3.72 Å."}, {"method": "r²SCAN+rVV10, roughly, in the small cell", "above_the_lowest_eV": 0.04, "net_spin_μB": 1, "structure": "One Cs lies 3.04 Å beyond the sheet's outer plane of atoms, in a hollow, with 3 Te at 3.69 (×2) and 3.72 Å."}], "run_times": ["r²SCAN+rVV10 single point in our DFT code (36 atoms): 14 s on 4 vCPUs (AMD EPYC).", "r²SCAN+rVV10 rough relaxations of the search, up to eight in turn, in our DFT code, 22 runs (37 atoms): 29 to 13,864 s each on 4 vCPUs (AMD EPYC 9755).", "relaxations with a learned potential, and not DFT (37 atoms): 7 s on one shared H100.", "relaxations with the learned potential PET-MAD, and not DFT (37 atoms): 106 s on 16 vCPUs (AMD EPYC).", "r²SCAN+rVV10 single point in our DFT code, 5 runs (108 to 109 atoms): 43 to 270 s each on 16 vCPUs (AMD EPYC, AMD EPYC 9755, Intel Xeon 6975P-C).", "r²SCAN+rVV10 relaxation in our DFT code, 11 runs (109 atoms): 117 to 2,013 s each on 16 vCPUs (AMD EPYC 9755, Intel Xeon 6975P-C).", "HSE06 single point in our DFT code (108 atoms): 14 s on one H100.", "HSE06 relaxation in our DFT code, 9 runs (109 atoms): 16 to 74 s each on one H100.", "HSE06 search for a lower electronic state in our DFT code, 3 runs (109 atoms): 53 to 65 s each on one H100.", "r²SCAN+rVV10 search for a lower electronic state in our DFT code, 5 runs (109 atoms): 603 to 1,639 s each on 16 vCPUs (Intel Xeon 6975P-C).", "screened hybrid single point in our DFT code (108 atoms): 31 s on one H200.", "screened hybrid single point with a search for a lower electronic state in our DFT code, 3 runs (109 atoms): 58 to 160 s each on one H100.", "rev-vdW-DF2 single point in our DFT code (108 atoms): 26 s on 16 vCPUs (AMD EPYC).", "rev-vdW-DF2 relaxation with a search for a lower electronic state in our DFT code, 3 runs (109 atoms): 85 to 537 s each on 16 vCPUs (Intel Xeon 6975P-C).", "r²SCAN+rVV10 spin–orbit single point in our DFT code (108 atoms): 15 s on one H200.", "r²SCAN+rVV10 spin–orbit single point with a search for a lower electronic state in our DFT code, 3 runs (109 atoms): 31 to 100 s each on one H100."]}